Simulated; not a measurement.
{"material": "amorphous Al₅₃Si₃₄Y₁₃ oxide", "nominal_atomic_percent": {"Al": 19.85, "O": 62.55, "Si": 12.73, "Y": 4.87}, "how_its_cells_were_made": "The learned potential PET-MAD-S 1.6 cooled 6 melts of about 98 atoms (starting temperature 3700 to 4100 K) at 81 to 90 K/ps, with its pressure corrected to DFT's, to 45% of their starting temperature, and then to 300 K in a few ps. VASP, in r²SCAN+rVV10 without spin, then relaxed each glass's atoms and volume at 0 K. Springs kept the hot anions from pairing. So fast a quench leaves more disorder than a real glass has, and the composition may really crystallise or unmix.", "cell": "Number 5 of 6. One cell's values scatter about the glass's.", "atoms_in_the_cell": {"Al": 21, "O": 65, "Si": 13, "Y": 5}, "structure": {"method": "A learned potential's quench, last relaxed in r²SCAN+rVV10 by our DFT code.", "cubic_cell_side_angstrom": 10.73, "positions_angstrom": {"Al": [[9.12, 2.41, 1.47], [4.51, 8.58, 4.95], [9.0, 1.07, 7.04], [6.79, 7.62, 3.44], [5.71, 5.28, 5.75], [0.74, 9.8, 6.99], [10.62, 0.91, 4.16], [8.2, 5.59, 1.07], [1.83, 9.03, 4.76], [10.55, 4.88, 2.88], [4.63, 9.2, 1.7], [2.81, 6.97, 6.47], [2.81, 4.11, 1.41], [6.99, 3.28, 7.67], [5.85, 8.01, 7.57], [2.59, 1.04, 8.01], [9.18, 7.75, 2.86], [9.17, 3.11, 9.64], [0.41, 9.82, 1.99], [8.3, 7.1, 6.22], [6.38, 3.56, 0.8]], "O": [[1.09, 1.95, 8.43], [7.8, 6.74, 2.26], [2.62, 6.69, 8.49], [5.17, 8.41, 3.23], [5.59, 9.53, 8.47], [3.39, 10.07, 4.97], [6.97, 3.91, 6.01], [1.5, 5.71, 5.69], [5.82, 9.36, 0.47], [7.48, 0.59, 4.18], [9.77, 10.35, 3.19], [3.0, 7.58, 4.57], [10.56, 6.62, 2.89], [3.14, 1.83, 4.01], [10.02, 4.54, 4.54], [4.28, 8.04, 6.67], [3.06, 1.64, 6.47], [0.81, 10.53, 5.34], [6.14, 0.86, 9.96], [8.02, 1.02, 1.73], [6.44, 3.72, 2.58], [5.96, 5.97, 4.01], [7.26, 4.64, 8.71], [3.4, 8.15, 1.02], [9.63, 1.63, 5.53], [2.4, 4.12, 8.12], [6.25, 7.15, 9.09], [9.14, 4.3, 1.95], [4.68, 5.11, 9.16], [9.94, 2.25, 3.09], [10.51, 4.15, 9.16], [5.32, 1.05, 5.33], [5.47, 2.57, 8.13], [0.4, 3.72, 6.62], [2.53, 4.81, 10.58], [4.11, 5.01, 2.2], [6.6, 6.66, 6.48], [1.2, 10.09, 0.41], [8.24, 8.37, 7.43], [6.14, 9.26, 5.45], [7.41, 0.5, 6.77], [4.74, 3.94, 4.58], [9.88, 8.6, 1.33], [1.06, 7.21, 0.29], [9.22, 6.37, 10.67], [4.97, 2.95, 0.09], [4.04, 5.5, 6.39], [7.99, 9.81, 9.64], [6.55, 5.31, 0.34], [3.84, 0.02, 2.14], [10.17, 2.11, 0.08], [8.56, 2.4, 8.12], [1.24, 0.66, 2.73], [1.28, 8.82, 3.13], [1.51, 4.64, 2.49], [7.94, 3.13, 0.18], [1.39, 8.29, 6.38], [7.66, 9.11, 2.71], [9.65, 6.07, 6.63], [3.51, 1.33, 9.44], [8.35, 7.58, 4.53], [9.89, 10.35, 7.71], [2.69, 2.34, 1.46], [1.94, 10.18, 8.22], [10.22, 8.42, 9.35]], "Si": [[3.75, 0.89, 5.2], [5.04, 1.94, 9.55], [6.61, 0.06, 5.48], [10.24, 7.59, 0.06], [3.09, 5.26, 9.14], [2.8, 1.13, 2.56], [8.16, 10.61, 2.84], [8.99, 9.18, 8.57], [6.34, 9.98, 9.82], [5.28, 4.67, 3.25], [10.7, 5.16, 5.89], [6.2, 5.62, 9.45], [0.85, 3.55, 8.17]], "Y": [[2.86, 3.91, 5.71], [1.4, 1.36, 10.63], [2.36, 8.52, 9.9], [8.28, 3.04, 4.36], [2.12, 6.95, 2.4]]}}, "density": {"method": "The volume that VASP's r²SCAN+rVV10 gave after the learned potential's quench.", "known_error": "It was 4% from the measured density (root mean square) in 45 oxide glasses and dense films.", "g_per_cm3": 3.25}, "thermal_conductivity": {"method": "Calculated by the harmonic theory of Allen and Feldman, in r²SCAN+rVV10 without spin, by our plane-wave PAW DFT code. That relaxed the cell's atoms again at its volume, to 0.003 eV/Å, and found its force constants by perturbation theory, at 500 eV and Γ. They were interpolated to 4×4×4 wavevectors, with the long-ranged forces of the Born charges. A mode's diffusivity sums its couplings to the others by the heat flux, and we gave that sum's delta function a Gaussian's standard deviation of 1.4 meV, which is four spacings of the lower half of the modes. The modes have Bose–Einstein statistics, and the structure is frozen at every temperature. Anharmonicity, the long free paths of sound waves, any electrons' heat and a film's interfaces are left out.", "known_error": "It usually reads low, and it failed its check on films. For about 55 bulk oxide glasses at room temperature, it gave a median 0.8 of the measured value, and 0.65 to 1.1 for eight in ten. About a quarter of those were measured as diffusivities, which we multiplied by our own heat capacities. For 19 oxide and nitride films the median was 0.8 too, but that range was 0.5 to 1.6, and it predicted the changes between one laboratory's films no better than assuming none. In–Zn and In–Ga–Zn oxides read 0.45 to 0.75, and no oxide of Hf or Zr could be checked. Other temperatures are nearly unchecked, and the cold values can be much lower still, as Si₃N₄'s was at 100 K.", "at_300_k_w_per_m_k": 1.1, "along_x_y_and_z_at_300_k_w_per_m_k": [1.15, 1.02, 1.13], "by_temperature_w_per_m_k": {"100 K": 0.475, "150 K": 0.706, "200 K": 0.879, "250 K": 1.01, "300 K": 1.1, "400 K": 1.22, "500 K": 1.29, "600 K": 1.34}}, "dielectric_response": {"method": "Perturbation theory in r²SCAN+rVV10 by our DFT code, on a shifted 2×2×2 mesh, with the ions' part from the harmonic modes at Γ. One soft mode can dominate that part in a cell.", "known_error": "These weren't themselves checked against measurements. In 356 oxide cells both constants were a median 2% above those of a method in VASP, whose static constant erred by about 25% against measured oxides. That one was 1.6 to 1.8 times too high for five of nine films with much La or Zr, and only 0.4 to 0.6 of the four highest measured constants, those of Nb₂O₅, SrTa₂O₆, LaLuO₃ and a bismuth borate.", "electronic_dielectric_constant": 2.79, "static_dielectric_constant": 8.15, "mean_born_charges_e": {"Al": 2.79, "O": -1.82, "Si": 3.21, "Y": 3.57}}, "run_times": ["r²SCAN+rVV10 relaxation, perturbation theory with a field and Allen–Feldman sums in our DFT code (104 atoms): 456 s on 16 vCPUs (AMD EPYC)."]}